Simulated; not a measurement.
{"subject": "A step of wet etching: the Si–Si bond of SiHF–Si on an edge of a ten-atom cage cut from silicon and capped with H, as on a (100) face, attacked in water by OH⁻, with 3 further water molecules", "context": "The cluster is a free molecule that stands for one site of silicon, with no lattice to hold it. The etchant is met in TMAH, KOH and ammonia baths. Clusters and etchants are crossed systematically, so this needn't be a workable etch, and one step's rate isn't a film's etch rate.", "cluster_smiles": "F[SiH:1]1[SiH]2[SiH2][SiH]3[SiH2][SiH]([SiH2]2)[SiH2][SiH:2]1[SiH2]3", "etchant_smiles": "[OH-:3]", "numbered_atoms": "1 is the centre, 2 leaves it, and 3 or an atom like it attacks. Protons on N, O, S and halogens are free to move, so the names are of the starting forms.", "total_charge": -1, "method": {"search": "A learned potential (OrbMol-v2), with a correction for the solvent that we fitted to DFT, searched at random for the complexes, intermediates and saddles, with protons passing directly or by way of the other molecules. It kept only paths on which the named etchant breaks the named bond, though a water may bind the centre too, and which leave the cluster's other bonds whole. So an attack by another of the molecules, on another bond or on a capping group may be faster. Most of that search ran on a quicker network that we taught to copy the potential, which then refined the lowest. All structures are closed shells, so no path by way of radicals, or of the solid's own electrons and holes, was searched.", "structures_and_vibrations": "B3LYP-D4 in PySCF, in a C-PCM continuum of water with SMD's radii (but at least 2 Å for metals), then converged the lowest candidates, followed each saddle downhill to both its ends by relaxations in short steps, and gave the vibrations, by differences of its forces. Its basis is def2-SVP on H to F, and def2-TZVP on heavier atoms without the main groups' f functions, with diffuse functions on N, chalcogens and halogens. Every structure, vibration and energy here is from DFT or beyond. ", "energies": "Final energies are single points by PySCF, in the def2-TZVPD basis with density fitting, in SMD's continuum of water at 25 °C, with SMD18's radii for Br and I and at least 2 Å for each metal. Elements past Kr have def2's scalar-relativistic core potentials, and there is no other relativity, no spin–orbit coupling and no counterpoise correction. The second continuum is C-PCM, with 1.2 times the van der Waals radii (1.32 Å for H, and at least 2.4 Å for metals) and no surface tensions. The values in a vacuum are on the same structures. There most ions with two or more negative charges don't bind their last electrons, which only the basis holds in. CCSD(T) is a composite estimate of its basis limit in a vacuum, with ωB97M-V's solvation energy added: Hartree–Fock in quadruple zeta, MP2's correlation extrapolated from triple and quadruple zeta (both by PySCF), and Psi4's DLPNO-CCSD(T) less its local MP2 in triple zeta, with its normal cut-offs, but for a tight one on pairs and looser ones on triples. The bases are jun-cc-pV(n+d)Z for H, B to F and Al to Cl, cc-pwCVnZ for the d block, and aug-cc-pwCVnZ less its highest diffuse shell for the heavier p block, with core potentials from Cu on. The d block's outer cores and the heavier p block's d shells are correlated, and other cores are frozen. On 14 small reactions of ours, the local approximation was 0.014 eV (0.6% of their mean size) from canonical CCSD(T) on average, and at most 0.04 eV (3%), and bound every complex a little too weakly.", "charges_and_bond_orders": "Charges, Wiberg's bond orders (both in intrinsic atomic orbitals) and frontier levels are ωB97M-V's in SMD. Atoms are numbered by their lines in that point's own structure, and angles are in degrees.", "free_energies": "A free energy adds to each method's energy the zero-point and thermal terms of a rigid rotor and harmonic oscillator, with Grimme's free-rotor entropy for soft modes, at 1 mol/L. Each state is the lowest arrangement that was found for it, with no symmetry number or entropy of conformers, so values are for one bond. Changes of conformer and of hydrogen bonds, the moves of protons away from an intermediate's centre or within the reactants' and products' complexes, and a metal's uptake of water are all taken to be fast.", "barriers_and_rates": "The barrier is the largest rise in free energy along the path, from the separate reactants, their complex, or any intermediate that is reached before that rise's top. B3LYP-D4, with estimated thermal terms, judges which minima off the path are so reached. But where such a minimum seemed deep enough to raise the barrier, and its way in lay within about 30 kJ/mol of that top, ωB97M-V at 25 °C settles it for all methods. Every method's barrier is along the path that is lowest by ωB97M-V, which needn't be its own lowest. Rates are Eyring's, with no tunnelling or recrossing. The continuum is that of pure water at 25 °C at every temperature, which is a rough stand-in for a hot or concentrated bath, and its own entropy is counted in the energy. Bringing molecules together costs a gas's entropy here, so a barrier from the separate reactants probably grows too fast with temperature, by roughly 15 kJ/mol in 100 K, and these rates give no reliable activation energy."}, "known_errors": "These calculations missed their check against measurements, in every method. On 31 measured rates of molecules in water, ωB97M-V's barriers are 13 kJ/mol (17%) off on average, which is over a hundredfold in rate. It orders 49 of 53 clearly different pairs of molecules' rates rightly, but its differences are about as far off as the measured ones are large. Against 19 etch rates of Si, Ge and their compounds, each taken as one site's barrier, it's 27 kJ/mol (30%) off, and orders only 16 of 21 clear pairs rightly, so it doesn't predict selectivities. Its 22 activation energies are 30 kJ/mol (51%) too low on average. No molecule tested an oxidation, fluoride's attack on Si, or any bond of Si or Ge but Si–O, and nothing tested HfO₂, ZrO₂, a low-k film or any III–V compound but AlN. For Si–Si and Si–H bonds, ωB97M-V's barriers are 4 kJ/mol (5%) off on average against five etch rates of silicon, in baths with no oxidant. Water's own path also runs in such a bath, so a barrier above water's doesn't mean that this etchant slows the step. In our own tests, three new searches in place of the one, with an earlier and less thorough way of following them up, moved 102 barriers by 4 kJ/mol (6%) on average, 13 of them by over 10, and by at most 26. Converging and vibrating the structures again in a triple-zeta basis on every atom moved 21 smaller cases' barriers by 1.2 kJ/mol (1.4%) on average, and by at most 4. The forces leave out the grid's response. Adding it, on a finer grid, moved 34 structures' free energies by 0.3 kJ/mol on average (0.4% of a typical barrier), and by at most 3.", "separate_reactants": {"about": "The zero of every level is the cluster alone at 1 mol/L, and the etchant together with its waters at 1 mol/L, each in the continuum.", "cluster": {"centre": "Si2", "centre's_charge": 0.78, "centre's_neighbours": [{"atoms": "Si2–Si10", "group": "SiH(Si)(Si), which leaves", "length_ang": 2.346, "bond_order": 0.96, "charge": -0.01}, {"atoms": "Si2–F1", "group": "F", "length_ang": 1.648, "bond_order": 0.6, "charge": -0.59, "hydrogen_bonds_accepted": 0, "angle_from_the_leaving_atom": 109}, {"atoms": "Si2–Si3", "group": "SiH(Si)(Si)", "length_ang": 2.346, "bond_order": 0.96, "charge": -0.01, "angle_from_the_leaving_atom": 111}, {"atoms": "Si2–H12", "group": "H", "length_ang": 1.487, "bond_order": 0.92, "charge": -0.13, "angle_from_the_leaving_atom": 111}], "highest_filled_eV": -9.369, "lowest_empty_eV": 0.244}, "etchant_with_its_waters": {"molecules": "OH⁻ + 3 H₂O", "highest_filled_eV": -9.85}}, "mechanism": "associative: the centre takes a new group, and the bond breaks afterwards", "lowest_path_found": [{"point": "the reactants' complex", "molecules": "Si₁₀H₁₅F + OH⁻ + 3 H₂O", "free_energy_at_25_C_kJ_per_mol": {"ωB97M-V": 37.5, "PBE0-D3(BJ)": 47.1, "r²SCAN-D4": 39.4, "LC-ωPBE-D3(BJ)": 44.2, "ωB97M-V in C-PCM": 38.6}, "energy_without_thermal_terms_by_ωB97M-V_kJ_per_mol": -30.8, "centre": "Si2", "centre's_charge": 0.77, "centre's_neighbours": [{"atoms": "Si2–Si10", "group": "SiH(Si)(Si), which leaves", "length_ang": 2.346, "bond_order": 0.96, "charge": 0.01}, {"atoms": "Si2–F1", "group": "F", "length_ang": 1.673, "bond_order": 0.55, "charge": -0.61, "hydrogen_bonds_accepted": 0, "angle_from_the_leaving_atom": 102}, {"atoms": "Si2–Si3", "group": "SiH(Si)(Si)", "length_ang": 2.347, "bond_order": 0.96, "charge": 0.01, "angle_from_the_leaving_atom": 112}, {"atoms": "Si2–H16", "group": "H", "length_ang": 1.478, "bond_order": 0.93, "charge": -0.12, "angle_from_the_leaving_atom": 118}]}, {"point": "saddle 1", "what": "Between the two ends of its descents, Si2–O12 forms, H31 moves from O12 to O13 and H32 moves from O13 to O14.", "unstable_mode_per_cm": "898i", "that_mode_mostly_changes": ["O14–H32", "O13–H32"], "free_energy_at_25_C_kJ_per_mol": {"ωB97M-V": 35.6, "PBE0-D3(BJ)": 43.6, "r²SCAN-D4": 34.3, "LC-ωPBE-D3(BJ)": 41.2, "ωB97M-V in C-PCM": 35.8}, "energy_without_thermal_terms_by_ωB97M-V_kJ_per_mol": -26.2, "note": "By ωB97M-V, with the thermal terms, it lies under a neighbouring minimum, and so is no barrier from that side.", "centre": "Si2", "centre's_charge": 0.77, "centre's_neighbours": [{"atoms": "Si2–Si10", "group": "SiH(Si)(Si), which leaves", "length_ang": 2.346, "bond_order": 0.96, "charge": 0.01}, {"atoms": "Si2–F1", "group": "F", "length_ang": 1.678, "bond_order": 0.54, "charge": -0.62, "hydrogen_bonds_accepted": 0, "angle_from_the_leaving_atom": 102}, {"atoms": "Si2–Si3", "group": "SiH(Si)(Si)", "length_ang": 2.347, "bond_order": 0.96, "charge": 0.01, "angle_from_the_leaving_atom": 112}, {"atoms": "Si2–O12", "group": "OH₂", "length_ang": 2.667, "bond_order": 0.1, "charge": -0.82, "hydrogen_bonds_accepted": 0, "angle_from_the_leaving_atom": 84}, {"atoms": "Si2–H16", "group": "H", "length_ang": 1.478, "bond_order": 0.93, "charge": -0.12, "angle_from_the_leaving_atom": 119}], "other_changing_bonds": [{"atoms": "O13–H32", "length_ang": 1.22, "bond_order": 0.43}, {"atoms": "O14–H32", "length_ang": 1.211, "bond_order": 0.44}]}, {"point": "intermediate 1", "what": "an adduct", "molecules": "Si₁₀H₁₆OF⁻ + 3 H₂O", "free_energy_at_25_C_kJ_per_mol": {"ωB97M-V": -28.4, "PBE0-D3(BJ)": -20.3, "r²SCAN-D4": -23.2, "LC-ωPBE-D3(BJ)": -16.2, "ωB97M-V in C-PCM": -29.8}, "energy_without_thermal_terms_by_ωB97M-V_kJ_per_mol": -103.0, "centre": "Si2", "centre's_charge": 0.96, "centre's_neighbours": [{"atoms": "Si2–Si10", "group": "SiH(Si)(Si), which leaves", "length_ang": 2.367, "bond_order": 0.89, "charge": -0.04}, {"atoms": "Si2–F1", "group": "F", "length_ang": 1.826, "bond_order": 0.36, "charge": -0.65, "hydrogen_bonds_accepted": 1, "angle_from_the_leaving_atom": 89}, {"atoms": "Si2–Si3", "group": "SiH(Si)(Si)", "length_ang": 2.477, "bond_order": 0.76, "charge": -0.11, "angle_from_the_leaving_atom": 98}, {"atoms": "Si2–O12", "group": "OH", "length_ang": 1.709, "bond_order": 0.67, "charge": -0.87, "hydrogen_bonds_accepted": 1, "angle_from_the_leaving_atom": 123}, {"atoms": "Si2–H16", "group": "H", "length_ang": 1.496, "bond_order": 0.85, "charge": -0.2, "angle_from_the_leaving_atom": 117}]}, {"point": "held point 1", "what": "No lower saddle was found for this part, in which Si2–Si10 breaks. In its place this is the structure relaxed with Si2–Si10 held apart, from which DFT falls to the bonded side when it's let go.", "force_left_on_that_bond_eV_per_ang": 0.06, "free_energy_at_25_C_kJ_per_mol": {"ωB97M-V": -19.9, "PBE0-D3(BJ)": -5.7, "r²SCAN-D4": -12.0, "LC-ωPBE-D3(BJ)": 10.6, "ωB97M-V in C-PCM": -28.6}, "energy_without_thermal_terms_by_ωB97M-V_kJ_per_mol": -89.2, "centre": "Si2", "centre's_charge": 1.3, "centre's_neighbours": [{"atoms": "Si2–Si10", "group": "SiH(Si)(Si), which leaves", "length_ang": 3.818, "bond_order": 0.06, "charge": -0.42}, {"atoms": "Si2–F1", "group": "F", "length_ang": 1.644, "bond_order": 0.59, "charge": -0.6, "hydrogen_bonds_accepted": 0, "angle_from_the_leaving_atom": 163}, {"atoms": "Si2–Si3", "group": "SiH(Si)(Si)", "length_ang": 2.347, "bond_order": 0.92, "charge": -0.07, "angle_from_the_leaving_atom": 79}, {"atoms": "Si2–O12", "group": "OH", "length_ang": 1.644, "bond_order": 0.77, "charge": -0.91, "hydrogen_bonds_accepted": 1, "angle_from_the_leaving_atom": 92}, {"atoms": "Si2–H16", "group": "H", "length_ang": 1.48, "bond_order": 0.87, "charge": -0.19, "angle_from_the_leaving_atom": 61}]}, {"point": "intermediate 2", "what": "an intermediate with the bond broken and a new group on the centre", "molecules": "Si₁₀H₁₆OF⁻ + 3 H₂O", "free_energy_at_25_C_kJ_per_mol": {"ωB97M-V": -27.9, "PBE0-D3(BJ)": -15.7, "r²SCAN-D4": -23.7, "LC-ωPBE-D3(BJ)": -0.8, "ωB97M-V in C-PCM": -31.5}, "energy_without_thermal_terms_by_ωB97M-V_kJ_per_mol": -91.5, "centre": "Si2", "centre's_charge": 1.29, "centre's_neighbours": [{"atoms": "Si2–Si10", "group": "SiH(Si)(Si), which leaves", "length_ang": 4.201, "bond_order": 0, "charge": -0.39}, {"atoms": "Si2–F1", "group": "F", "length_ang": 1.637, "bond_order": 0.6, "charge": -0.59, "hydrogen_bonds_accepted": 0, "angle_from_the_leaving_atom": 102}, {"atoms": "Si2–Si3", "group": "SiH(Si)(Si)", "length_ang": 2.343, "bond_order": 0.93, "charge": -0.06, "angle_from_the_leaving_atom": 78}, {"atoms": "Si2–O12", "group": "OH", "length_ang": 1.642, "bond_order": 0.78, "charge": -0.88, "hydrogen_bonds_accepted": 2, "angle_from_the_leaving_atom": 42}, {"atoms": "Si2–H16", "group": "H", "length_ang": 1.481, "bond_order": 0.89, "charge": -0.17, "angle_from_the_leaving_atom": 145}]}, {"point": "saddle 2", "what": "Between the two ends of its descents, H37 moves from O15 to Si10.", "unstable_mode_per_cm": "971i", "that_mode_mostly_changes": ["O15–H37", "Si10–H37"], "free_energy_at_25_C_kJ_per_mol": {"ωB97M-V": -12.8, "PBE0-D3(BJ)": -7.0, "r²SCAN-D4": -22.1, "LC-ωPBE-D3(BJ)": 7.8, "ωB97M-V in C-PCM": -18.4}, "energy_without_thermal_terms_by_ωB97M-V_kJ_per_mol": -68.1, "centre": "Si2", "centre's_charge": 1.29, "centre's_neighbours": [{"atoms": "Si2–Si10", "group": "SiH(Si)(Si), which leaves", "length_ang": 4.171, "bond_order": 0, "charge": -0.21}, {"atoms": "Si2–F1", "group": "F", "length_ang": 1.644, "bond_order": 0.59, "charge": -0.6, "hydrogen_bonds_accepted": 0, "angle_from_the_leaving_atom": 104}, {"atoms": "Si2–Si3", "group": "SiH(Si)(Si)", "length_ang": 2.35, "bond_order": 0.91, "charge": -0.07, "angle_from_the_leaving_atom": 81}, {"atoms": "Si2–O15", "group": "OH", "length_ang": 1.617, "bond_order": 0.86, "charge": -0.94, "hydrogen_bonds_accepted": 2, "angle_from_the_leaving_atom": 39}, {"atoms": "Si2–H16", "group": "H", "length_ang": 1.487, "bond_order": 0.88, "charge": -0.19, "angle_from_the_leaving_atom": 144}], "other_changing_bonds": [{"atoms": "Si10–H37", "length_ang": 1.841, "bond_order": 0.54}, {"atoms": "O15–H37", "length_ang": 1.252, "bond_order": 0.38}], "other_imaginary_modes_counted_as_real_per_cm": ["26i"]}, {"point": "the products' complex", "molecules": "Si₁₀H₁₆OF⁻ + 3 H₂O", "free_energy_at_25_C_kJ_per_mol": {"ωB97M-V": -100.6, "PBE0-D3(BJ)": -76.9, "r²SCAN-D4": -91.1, "LC-ωPBE-D3(BJ)": -84.4, "ωB97M-V in C-PCM": -98.0}, "energy_without_thermal_terms_by_ωB97M-V_kJ_per_mol": -155.6, "centre": "Si2", "centre's_charge": 1.3, "centre's_neighbours": [{"atoms": "Si2–Si10", "group": "SiH₂(Si)(Si), which leaves", "length_ang": 4.456, "bond_order": 0, "charge": 0.2}, {"atoms": "Si2–F1", "group": "F", "length_ang": 1.65, "bond_order": 0.57, "charge": -0.61, "hydrogen_bonds_accepted": 0}, {"atoms": "Si2–Si3", "group": "SiH(Si)(Si)", "length_ang": 2.359, "bond_order": 0.89, "charge": -0.07}, {"atoms": "Si2–O12", "group": "O", "length_ang": 1.589, "bond_order": 0.99, "charge": -1.03, "hydrogen_bonds_accepted": 3}, {"atoms": "Si2–H16", "group": "H", "length_ang": 1.49, "bond_order": 0.82, "charge": -0.23}], "imaginary_modes_counted_as_real_per_cm": ["77i"]}], "barrier": {"at_25_C_kJ_per_mol": {"ωB97M-V": 37.5, "PBE0-D3(BJ)": 47.1, "r²SCAN-D4": 39.4, "LC-ωPBE-D3(BJ)": 44.2, "ωB97M-V in C-PCM": 38.6}, "range_over_the_methods_kJ_per_mol": 9.6, "that_range_as_percent_of_ωB97M-V's_barrier": 26, "by_ωB97M-V_it_runs": "from the separate reactants to the reactants' complex", "its_parts_by_ωB97M-V_kJ_per_mol": {"energy_in_a_vacuum": -96.7, "the_continuum": 65.9, "zero_point_energy": 10.8, "thermal_enthalpy": -0.7, "minus_T_times_entropy": 58.2}, "the_same_rise_by_the_structures'_B3LYP-D4_kJ_per_mol": 45.3}, "rates": [{"celsius": 25, "barrier_by_ωB97M-V_kJ_per_mol": 37.5, "log10_of_the_rate_per_second_with_1_mol_per_L_of_etchant": {"ωB97M-V": 6.2, "PBE0-D3(BJ)": 4.5, "r²SCAN-D4": 5.9, "LC-ωPBE-D3(BJ)": 5.1, "ωB97M-V in C-PCM": 6.0}}, {"celsius": 80, "barrier_by_ωB97M-V_kJ_per_mol": 48.2, "log10_of_the_rate_per_second_with_1_mol_per_L_of_etchant": {"ωB97M-V": 5.7, "PBE0-D3(BJ)": 4.3, "r²SCAN-D4": 5.5, "LC-ωPBE-D3(BJ)": 4.8, "ωB97M-V in C-PCM": 5.6}}], "net_reaction": {"about": "That bond's reaction with the neutral reagent, between separate molecules in the continuum with no explicit water, each at 1 mol/L but for water, which is pure. Against eight measured equilibria, ωB97M-V's net reactions are 28 kJ/mol (109%) too favourable for the four in which HF replaces a borate's OH, and 6 (47%) off on average for the rest.", "smiles": "F[SiH]1[SiH]2[SiH2][SiH]3[SiH2][SiH]([SiH2]2)[SiH2][SiH]1[SiH2]3 + O >> O[SiH](F)[SiH]1[SiH2][SiH]2[SiH2][SiH2][SiH2][SiH]([SiH2]2)[SiH2]1", "free_energy_at_25_C_kJ_per_mol": {"ωB97M-V": -62.8, "PBE0-D3(BJ)": -40.2, "r²SCAN-D4": -54.9, "LC-ωPBE-D3(BJ)": -47.4, "CCSD(T)": -52.9, "ωB97M-V in C-PCM": -64.9}, "energy_without_thermal_terms_by_ωB97M-V_kJ_per_mol": -86.9}, "other_saddles_or_held_points": {"about": "These are the structures' own B3LYP-D4 energies, with no thermal terms, above the reactants' complex. None is on the paths above.", "list": [{"between": ["the products' complex", "intermediate 1"], "is_a_saddle": true, "energy_kJ_per_mol": -4.8, "changing_bonds_ang": ["Si–H 1.88", "O–H 1.47", "O–H 1.05", "O–H 1.22"]}, {"between": ["intermediate 1", "an adduct"], "is_a_saddle": true, "energy_kJ_per_mol": -2.1, "changing_bonds_ang": ["O–H 1.02", "O–H 1.25", "O–H 1.18", "O–H 1.55"]}, {"between": ["the reactants' complex", "an adduct"], "is_a_saddle": false, "energy_kJ_per_mol": 3.6, "changing_bonds_ang": ["Si–O 3.37"]}]}, "starts_in_the_search": 9096, "doubts": ["Some of these results are doubtful; see the notes after them."], "series": ["A bond on an edge of a ten-atom cage cut from silicon and capped with H, as on a (100) face, in which what changes is the centre's groups", "SiHF–Si on an edge of a ten-atom cage cut from silicon and capped with H, as on a (100) face with each etchant"], "structures_ang": {"the separate cluster": ["F -0.754 -3.280 1.879", "Si 0.058 -1.846 1.924", "Si 1.551 -1.776 0.116", "Si 2.694 0.276 0.204", "Si 1.166 2.051 0.071", "Si -0.038 1.891 -1.937", "Si -1.201 -0.147 -2.011", "Si 0.331 -1.922 -1.885", "Si -2.692 -0.261 -0.201", "Si -1.504 -0.098 1.818", "Si -0.322 1.932 1.881", "H 0.779 -1.851 3.225", "H 2.516 -2.908 0.225", "H 3.473 0.363 1.470", "H 3.652 0.344 -0.934", "H 1.904 3.347 0.119", "H -1.000 3.023 -2.037", "H 0.899 1.978 -3.092", "H -1.965 -0.242 -3.289", "H -0.391 -3.223 -1.938", "H 1.267 -1.865 -3.041", "H -3.677 0.852 -0.287", "H -3.442 -1.546 -0.240", "H -2.432 -0.191 2.981", "H -1.295 3.058 1.814", "H 0.423 2.041 3.166"], "the reactants' complex": ["F 3.512 -1.480 0.058", "Si 2.045 -1.022 0.719", "Si 1.723 1.102 -0.227", "Si -0.502 1.825 -0.258", "Si -1.865 0.162 -1.195", "Si -1.186 -0.092 -3.430", "Si 1.057 -0.787 -3.505", "Si 2.391 0.846 -2.467", "Si 1.240 -2.857 -2.408", "Si 0.572 -2.619 -0.167", "Si -1.668 -1.941 -0.178", "O -0.094 -0.364 2.330", "O 0.801 1.870 3.663", "O -1.636 2.498 4.086", "O -2.688 0.520 2.830", "H 2.348 -1.087 2.165", "H 2.599 2.108 0.442", "H -0.976 2.271 1.074", "H -0.574 3.005 -1.169", "H -3.291 0.603 -1.162", "H -1.335 1.200 -4.158", "H -2.046 -1.099 -4.113", "H 1.479 -0.942 -4.929", "H 2.233 2.132 -3.202", "H 3.825 0.454 -2.550", "H 2.642 -3.353 -2.490", "H 0.370 -3.848 -3.102", "H 0.724 -3.923 0.544", "H -2.261 -1.965 1.184", "H -2.436 -2.913 -1.010", "H 0.322 0.381 2.827", "H -0.175 2.171 3.861", "H 1.210 1.728 4.529", "H -1.841 3.347 3.670", "H -3.154 0.858 2.052", "H -1.053 -0.145 2.380", "H -2.311 1.355 3.309"], "saddle 1": ["F 3.469 -1.432 0.048", "Si 2.009 -0.981 0.742", "Si 1.685 1.134 -0.223", "Si -0.545 1.840 -0.283", "Si -1.884 0.163 -1.231", "Si -1.171 -0.111 -3.453", "Si 1.075 -0.798 -3.488", "Si 2.379 0.861 -2.454", "Si 1.245 -2.858 -2.368", "Si 0.552 -2.595 -0.137", "Si -1.692 -1.929 -0.186", "O -0.051 -0.350 2.314", "O 0.811 1.788 3.642", "O -1.476 2.450 4.125", "O -2.709 0.519 2.805", "H 2.361 -1.050 2.175", "H 2.546 2.155 0.442", "H -1.039 2.278 1.045", "H -0.621 3.020 -1.194", "H -3.313 0.596 -1.223", "H -1.316 1.172 -4.196", "H -2.019 -1.129 -4.136", "H 1.516 -0.967 -4.905", "H 2.210 2.135 -3.209", "H 3.819 0.488 -2.520", "H 2.646 -3.358 -2.432", "H 0.380 -3.852 -3.065", "H 0.696 -3.890 0.590", "H -2.298 -1.932 1.169", "H -2.449 -2.913 -1.012", "H 0.336 0.416 2.833", "H -0.323 2.154 3.906", "H 1.249 1.601 4.484", "H -1.614 3.332 3.750", "H -3.155 0.896 2.033", "H -1.013 -0.162 2.329", "H -2.297 1.307 3.283"], "intermediate 1": ["F -1.597 2.633 -1.626", "Si -1.627 0.980 -0.850", "Si -1.956 -1.219 0.240", "Si -1.641 -3.009 -1.252", "Si 0.596 -3.056 -1.947", "Si 1.993 -3.411 -0.097", "Si 1.580 -1.767 1.525", "Si -0.687 -1.846 2.113", "Si 2.023 0.339 0.593", "Si 0.689 0.775 -1.292", "Si 1.101 -0.948 -2.838", "O -2.232 1.732 0.560", "O 0.510 4.334 2.036", "O -0.908 2.082 2.938", "O 0.046 4.572 -0.729", "H -2.564 0.558 -1.937", "H -3.388 -1.367 0.682", "H -1.999 -4.335 -0.664", "H -2.494 -2.848 -2.468", "H 0.839 -4.115 -2.972", "H 1.742 -4.763 0.481", "H 3.422 -3.374 -0.522", "H 2.471 -1.998 2.703", "H -0.903 -0.918 3.263", "H -1.010 -3.215 2.618", "H 3.457 0.402 0.185", "H 1.825 1.392 1.628", "H 1.269 2.006 -1.917", "H 2.536 -0.909 -3.245", "H 0.297 -0.723 -4.074", "H -2.397 2.680 0.432", "H 0.044 3.529 2.352", "H 0.329 4.373 1.071", "H -0.343 1.328 3.163", "H -1.363 1.823 2.101", "H -0.552 3.873 -1.078", "H 0.891 4.410 -1.175"], "held point 1": ["F 4.123 -0.273 0.848", "Si 2.713 -0.156 0.010", "Si 1.076 -0.137 1.691", "Si 0.961 2.043 2.556", "Si -0.617 3.326 1.400", "Si -2.671 2.304 1.887", "Si -2.794 0.312 0.661", "Si -1.008 -1.120 1.210", "Si -2.593 0.872 -1.609", "Si -0.286 1.197 -1.927", "Si -0.156 3.321 -0.906", "O 2.748 -1.523 -0.901", "O 0.951 -1.872 -2.783", "O -0.069 -4.181 -1.666", "O 1.843 -3.885 0.304", "H 2.884 1.071 -0.798", "H 1.689 -0.989 2.760", "H 2.322 2.649 2.476", "H 0.602 1.970 4.002", "H -0.601 4.711 1.966", "H -2.793 2.071 3.356", "H -3.809 3.186 1.493", "H -4.056 -0.410 1.011", "H -1.374 -1.881 2.444", "H -0.830 -2.130 0.134", "H -3.106 -0.302 -2.386", "H -3.579 1.969 -1.890", "H -0.312 1.733 -3.355", "H -1.042 4.386 -1.481", "H 1.223 3.901 -1.015", "H 2.096 -1.645 -1.661", "H 0.428 -1.085 -2.502", "H 0.473 -2.664 -2.433", "H 0.140 -4.944 -2.224", "H 0.606 -4.194 -0.944", "H 2.546 -4.552 0.335", "H 2.270 -3.080 -0.065"], "intermediate 2": ["F 1.031 3.728 -1.266", "Si 1.455 2.173 -1.554", "Si 2.369 1.274 0.408", "Si 2.511 -1.069 0.191", "Si 0.907 -2.307 1.374", "Si 0.820 -1.442 3.552", "Si -0.137 0.696 3.464", "Si 1.357 2.127 2.357", "Si -2.185 0.629 2.319", "Si -1.809 0.082 0.064", "Si -1.210 -2.171 0.367", "O 0.129 1.373 -2.099", "O -2.508 -1.104 -3.729", "O 0.227 -1.144 -3.380", "O -2.002 1.683 -3.995", "H 2.406 2.242 -2.688", "H 3.774 1.789 0.409", "H 2.457 -1.399 -1.263", "H 3.868 -1.464 0.668", "H 1.419 -3.712 1.429", "H -0.011 -2.329 4.417", "H 2.182 -1.390 4.160", "H -0.281 1.227 4.855", "H 0.683 3.410 2.007", "H 2.473 2.472 3.286", "H -2.778 1.995 2.474", "H -3.088 -0.268 3.112", "H -3.249 -0.118 -0.380", "H -1.083 -2.896 -0.938", "H -2.110 -3.041 1.194", "H -0.510 1.015 -1.369", "H -1.545 -1.240 -3.554", "H -2.941 -1.259 -2.876", "H 0.294 -0.265 -2.949", "H 0.591 -1.763 -2.730", "H -2.278 0.742 -3.939", "H -1.228 1.722 -3.399"], "saddle 2": ["F -0.855 3.420 -1.640", "Si -0.394 1.910 -2.097", "Si 1.773 1.562 -1.254", "Si 2.143 2.542 0.854", "Si 1.884 1.117 2.699", "Si 3.140 -0.821 2.292", "Si 2.164 -1.997 0.513", "Si 2.368 -0.709 -1.440", "Si -0.074 -2.479 1.027", "Si -1.314 -0.487 1.191", "Si -0.370 0.574 3.066", "O -4.327 -1.702 -1.634", "O -1.690 -1.690 -2.672", "O -4.205 1.124 -1.523", "O -1.497 0.841 -1.592", "H -0.386 1.975 -3.582", "H 2.659 2.304 -2.204", "H 1.254 3.731 0.989", "H 3.546 3.050 0.856", "H 2.454 1.831 3.882", "H 4.554 -0.466 1.978", "H 3.159 -1.680 3.511", "H 2.939 -3.255 0.277", "H 1.564 -1.316 -2.539", "H 3.795 -0.759 -1.874", "H -0.594 -3.333 -0.086", "H -0.065 -3.356 2.239", "H -2.654 -0.956 1.714", "H -0.422 -0.232 4.326", "H -1.076 1.854 3.380", "H -4.398 -0.727 -1.541", "H -3.421 -1.824 -1.993", "H -1.090 -2.247 -2.153", "H -3.216 1.099 -1.558", "H -4.411 1.505 -0.656", "H -1.552 -0.777 -2.322", "H -1.384 0.374 -0.435"], "the products' complex": ["F -1.063 1.948 -2.337", "Si -1.214 0.949 -1.032", "Si -0.361 -1.129 -1.751", "Si 1.791 -0.915 -2.662", "Si 3.341 -0.199 -1.052", "Si 3.416 -1.747 0.710", "Si 1.283 -1.950 1.665", "Si -0.252 -2.649 0.032", "Si 0.593 0.100 2.601", "Si 1.945 1.914 1.959", "Si 2.781 1.942 -0.241", "O -2.724 0.884 -0.543", "O -4.151 -1.372 -0.605", "O -3.423 1.886 1.832", "O -4.691 2.183 -1.828", "H -0.301 1.579 -0.037", "H -1.269 -1.689 -2.797", "H 1.777 0.057 -3.792", "H 2.241 -2.228 -3.206", "H 4.687 -0.116 -1.690", "H 4.391 -1.295 1.741", "H 3.869 -3.071 0.202", "H 1.324 -2.971 2.752", "H 0.160 -3.987 -0.478", "H -1.595 -2.802 0.661", "H -0.834 0.348 2.264", "H 0.681 -0.009 4.086", "H 3.142 1.864 2.849", "H 1.828 2.606 -1.169", "H 4.023 2.767 -0.221", "H -2.779 1.526 2.460", "H -3.649 -2.016 -0.084", "H -3.596 -0.543 -0.577", "H -3.144 1.510 0.950", "H -3.960 1.698 -1.356", "H 1.236 3.194 2.243", "H -5.503 1.736 -1.547"]}, "notes_on_the_results": {"doubts": ["The highest point of the climb is the reactants' complex, and no saddle, so the barrier is only a rough one."]}, "run_times": ["search by a learned potential (OrbMol-v2) plus a model of solvation (37 atoms): 772 s on 32 vCPUs (AMD EPYC).", "convergence of saddles, with the descents to their ends, by B3LYP-D4 in C-PCM water, in PySCF, 6 runs (37 atoms): 857 to 2,605 s each on 16 vCPUs (AMD EPYC, Intel Xeon).", "relaxation of the lowest candidates by B3LYP-D4 in C-PCM water, in PySCF, 8 runs (26 to 37 atoms): 101 to 1,799 s each on 16 vCPUs (AMD EPYC, Intel Xeon).", "vibrations by B3LYP-D4 in C-PCM water, in PySCF, 16 runs (26 to 37 atoms): 902 to 1,809 s each on 32 vCPUs (AMD EPYC, Intel Xeon).", "search by a learned potential (OrbMol-v2) plus a model of solvation, 3 runs (11 to 29 atoms): 46 to 298 s each on 16 vCPUs (AMD EPYC).", "relaxation of the lowest candidates by B3LYP-D4 in C-PCM water, in PySCF, 2 runs (3 to 11 atoms): 17 to 108 s each on 4 vCPUs (AMD EPYC).", "vibrations by B3LYP-D4 in C-PCM water, in PySCF, 2 runs (3 to 11 atoms): 7 to 101 s each on 4 vCPUs (AMD EPYC).", "search by a learned potential (OrbMol-v2) plus a model of solvation (3 atoms): 10 s on 4 vCPUs (AMD EPYC).", "def2-TZVPD single points in PySCF, in four functionals in SMD water, and in ωB97M-V also in C-PCM and a vacuum, 7 runs (37 atoms): 730 to 1,098 s each on 16 vCPUs (AMD EPYC, Intel Xeon).", "def2-TZVPD single points in PySCF, in four functionals in SMD water, and in ωB97M-V also in C-PCM and a vacuum, 2 runs (26 to 29 atoms): 558 to 860 s each on 8 vCPUs (AMD EPYC).", "def2-TZVPD single points in PySCF, in four functionals in SMD water, and in ωB97M-V also in C-PCM and a vacuum, 2 runs (3 to 11 atoms): 18 to 74 s each on 4 vCPUs (AMD EPYC)."]}